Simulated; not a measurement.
{"title": "F₂ breaking the Ge–Ge back bond of (*Ge)(*GeH)₂GeH, on Ge(110), with one H on each top Ge atom", "sort": "cleavage of a back bond", "process": "chemical etching, by neutral molecules or atoms in a vacuum, with no ions, light or solvent", "equation": "(*Ge)(*GeH)₂GeH + F₂(g) → (*GeH)₂GeHF + *GeF", "notation": "A star marks an atom that is bound to the rest of the solid, a dot a dangling bond, and (g) one molecule or atom in the gas.", "surface": "Ge(110), with one H on each top Ge atom.", "molecules": ["F₂, fluorine"], "series": [{"series": "A molecule breaks one of a surface atom's bonds (the proton's relay: none; the surface: Ge(110), with one H on each top Ge atom; the site: 1; the bond: to *Ge (a back bond); the atom's end groups: H; the atom's bonds to the solid: 3)", "what_changes": "the etchant", "here": "F₂"}, {"series": "A molecule breaks one of a surface atom's bonds (the etchant: F₂; the proton's relay: none; the surface: Ge(110), with one H on each top Ge atom; the site: 1; the atom's end groups: H; the atom's bonds to the solid: 3; the kind of bond: one to the solid)", "what_changes": "the bond", "here": "to *Ge (a back bond)"}, {"series": "A molecule breaks one of a surface atom's bonds (the etchant: F₂; the proton's relay: none; the surface: Ge(110), with one H on each top Ge atom; the site: 1; the bond: to *Ge (a back bond); the atom's bonds to the solid: 3)", "what_changes": "the atom's end groups", "here": "H"}, {"series": "A molecule breaks one of a surface atom's bonds (the etchant: F₂; the proton's relay: none; the atom's end groups: H; the atom's bonds to the solid: 3; the kind of bond: one to the solid)", "what_changes": "the surface and its site, and where an atom has unlike bonds the one that breaks", "here": "Ge(110), with one H on each top Ge atom; site 1; (*Ge)(*GeH)₂GeH; bond to *Ge (a back bond)"}], "method": {"slab": "The slab was cut from the bulk crystal, with 5 atomic layers and an H-capped back. The lowest layer and its H are held. For this record DFT relaxed all but the 24 held atoms of the slab's 84 (Ge₆₀H₂₄), in a periodic cell of 12.00 by 11.31 Å at 90° (1.36 nm²) that is 25 Å high. The cell's sides and the held atoms' places were set beforehand, with our DFT code, another plane-wave PAW code.", "dft": "Plane-wave PAW DFT in VASP 6.6.1, with a cutoff of 500 eV, a 2×2 mesh of k-points shifted from Γ by 0.5 and 0.5 of a step, Gaussian smearing of 0.01 eV and a dipole correction. Each gas is one molecule in a box, at the same cutoff. The PAW datasets are VASP's F_GW_new, Ge_GW, Ge_d and H_GW, whose projectors are applied in real space on slabs. Of an element's two, the one with the d shell as valence is for its atoms in the bonds that the search named, those that leave, those bound to N, O or F before the step, and a gas's. Structures were converged on r²SCAN+rVV10's own forces, to 0.045 eV/Å unless a doubt says otherwise, by our optimiser, in which a learned potential only chooses the next point. Each energy is then a single point from a fresh start, with its total moment held at a whole number. Where a closed shell on a slab had orbitals that polarise easily, or a narrow gap, a start with opposed moments was tried too, and a triplet if that won, if the gap was narrow or, in r²SCAN+rVV10, if one atom had filled and empty levels close together. A molecule with a small gap was tried at other total moments. Other methods began from r²SCAN+rVV10's moments, and on a slab kept an open shell's total. The lowest state is given, and that search can miss a lower one. The values in HSE06-D3(BJ), rev-vdW-DF2 and RPBE are such single points on r²SCAN+rVV10's structures, and not those methods' own minima or saddles. RPBE has no dispersion term, so can put a state that dispersion binds, as it does a large adsorbed molecule, far too high. Short launches in RPBE start each run, seed its spins, and print the charges of r²SCAN+rVV10's orbitals, which they then hold still. Their energies and forces, of which VASP can warn, aren't used. HSE06's exact exchange is on VASP's coarser grid (PRECFOCK = Fast), which by an estimate puts about 1% of such cases off by 0.02 to 0.05 eV, or over 10% of a small value.", "search": "Paths were searched with the potential PET-MAD (PET-MAD-S 1.6, learned from r²SCAN without spin), with D3(BJ) added. From 1 choice of reacting atoms it relaxed 80 poses with the bonds half made, tried to climb from 16 of them to saddles, and drove the bonds from 26 other starts, and found 0 paths. A path, or another reaction altogether, may exist. Beside those counts, a second search from 38 new starts, with another learned potential, offered DFT no further path. Paths that begin after some other reaction were refused. That was so for 4 of the first search's tries, so another reaction may come first. Products with no other broken bond were also sought from every side of the bond. A further try sought open lines along which to lead the etchant to the bond, but none looked promising in PET-MAD, so DFT followed none.", "zero_point_terms": "They are harmonic, from the vibrations of 12 atoms at and around the reacting bonds, with all the others held. DFT's are from central differences of 0.03 Å, which soften the turning of an X–H, so that a free H₂'s or HF's reads up to about 200i cm⁻¹. "}, "known_errors": ["Where 17 saddles from the same search were set against experiments, mostly for small molecules on silicon and metals, r²SCAN+rVV10's energy from the gas was off by 0.38 eV on average (70% of their mean size), and too low in 16. Against seven measured activation energies of eliminations from silanes, halodisilanes and germanes in the gas, r²SCAN+rVV10 with zero-point terms was off by 0.18 eV on average (8%), and missed our mark on the changes between like reactions (0.28 eV off, or about 100% of their mean size). On those molecules ωB97M-V (7%) and CCSD(T) (5%) met our marks. The highest step of one atom's removal didn't predict the measured activation energies of eight whole etches of Si and SiO₂, and missed our mark. Three of those, all by halogens or their atoms, had a stage for which no path to a stable product was found, and the other five were off by 0.8 eV on average (about 80%). These checks, and any counts of repeated searches, are from calculations in our DFT code, another code. The quickest 26 of 28 steps that were searched afresh in both codes had the same sort of outcome, though in one a search found only a part of the path. Their r²SCAN+rVV10 barriers and other energies differed by a mean 0.018 eV (under 2%), and by at most 0.05 eV but for two reaction energies (0.13 and 0.28 eV), whose searches probably found different products. The other 2 weren't compared.", "In a random 44 steps with a whole barrier, a harder search from another seed moved that by a mean 0.04 eV (3%), and lowered no highest saddle by over 0.05 eV, but in two it found only a barrier 0.3 or 0.5 eV (5 or 48%) higher. Of eight with a partial or stray path, it lowered one by 1.05 eV (75% of those barriers' mean). Of 11 with no barrier, it gave a saddle in one. ", "Energies are electronic ones, extrapolated to no smearing, with no zero-point, thermal or entropy terms and no spin–orbit coupling. They hold for this slab and coverage, and the slab's size wasn't varied for this case."], "doubts": ["In this step both of the molecule's halves form new bonds. A step in which one atom is taken and the rest escapes as a radical wasn't searched, and may be easier."], "reacting_bonds": {"mechanism_searched": "The reacting Ge atom gains F, and the Ge atom from which it parts gains F.", "where_the_product's_search_began": "directly", "bonds_to_form": ["Ge49–F85", "Ge45–F86"], "bonds_to_break": ["F85–F86", "Ge49–Ge45"]}, "outcome": "No path for this step was found, so the barrier is unknown. The search ended thus: “The search with the potential found no path.” The product is the lowest that a separate search with the potential found, relaxed by DFT. But a freer search for the etchant's first reaction there, which has a record of its own, did find a path on which this bond parts.", "values": [{"quantity": "barrier", "definition": "No path was found.", "eV": null}, {"quantity": "reaction energy", "definition": "The energy of the surface after the step less that of the reactants apart. It's negative where the step releases energy. In the surface after the step F86 lies 1.9 Å under Ge49, where it may not get directly from the gas.", "eV": {"r²SCAN+rVV10": -5.99, "HSE06-D3(BJ)": -5.75, "rev-vdW-DF2": -5.77, "RPBE": -5.42}, "agreement": "The slab's 3 methods with dispersion agree on the sign, and span 0.24 eV, or 4% of r²SCAN+rVV10's value. RPBE, without dispersion, has the same sign as r²SCAN+rVV10.", "zero_point_term_to_add_eV": {"r²SCAN+rVV10": 0.06}}], "states": {"about": "All of these are r²SCAN+rVV10's, unless a key names another method. An atom's number is its place in the cell, and a bonded neighbour is any atom within about 1.3 times the sum of the covalent radii, which at a saddle can be a mere contact. Energies count from the surface before the step, with any arriving gas far away. Stiff vibrations are the harmonic ones above 1300 cm⁻¹, of the atoms around the reacting bonds alone. A slab's gap and edges are those of the whole thin slab at its k-points, surface states and underside included, so they aren't the material's own. Those points omit Γ, so they can overstate even the slab's gap, and serve only to compare states. Where a molecule has no bound empty level, its LUMO is a state of its box. The dipole is the whole cell's, and is positive where its positive end is on top. Bader's charges are left out where their basins were doubtful, and on a slab with covalent bonds between like atoms, where their signs can mislead. Hirshfeld's are on another scale, and are usually several times smaller. ", "in_order": [{"state": "the surface before the step", "is": "a minimum", "lengths_Å": {"Ge49–Ge45": 2.43}, "stiff_vibrations_per_cm": [2040, 2063, 2066], "bonded_neighbours_Å": {"Ge45": "Ge49 2.43, Ge28 2.44, Ge37 2.45, Ge39 2.45", "Ge49": "H73 1.54, Ge55 2.43, Ge57 2.43, Ge45 2.43"}, "hirshfeld_charges_e": {"Ge45": 0.0, "Ge49": 0.06}, "gap_eV": {"r²SCAN+rVV10": 2.13, "HSE06-D3(BJ)": 2.47}, "band_edges_from_the_vacuum_eV": {"r²SCAN+rVV10": {"highest_filled": -4.97, "lowest_empty": -2.84}, "HSE06-D3(BJ)": {"highest_filled": -5.14, "lowest_empty": -2.67}}, "dipole_e_Å": 0.0}, {"state": "the arriving gas", "is": "a molecule of F₂", "lengths_Å": {"F85–F86": 1.4}, "bonded_neighbours_Å": {"F85": "F86 1.40", "F86": "F85 1.40"}, "hirshfeld_charges_e": {"F85": 0.0, "F86": 0.0}, "homo_lumo_gap_eV": {"r²SCAN+rVV10": 4.66, "HSE06-D3(BJ)": 7.13}}, {"state": "the surface after the step", "is": "a minimum", "energy_eV": -5.99, "lengths_Å": {"Ge49–F85": 1.78, "Ge45–F86": 1.81, "F85–F86": 4.3, "Ge49–Ge45": 4.32}, "stiff_vibrations_per_cm": [2068, 2070, 2093], "bonded_neighbours_Å": {"Ge45": "F86 1.81, Ge37 2.43, Ge39 2.43, Ge28 2.44", "Ge49": "H73 1.53, F85 1.78, Ge57 2.44, Ge55 2.44", "F85": "Ge49 1.78", "F86": "Ge45 1.81"}, "hirshfeld_charges_e": {"Ge45": 0.16, "Ge49": 0.25, "F85": -0.27, "F86": -0.21}, "gap_eV": {"r²SCAN+rVV10": 2.1, "HSE06-D3(BJ)": 2.45}, "band_edges_from_the_vacuum_eV": {"r²SCAN+rVV10": {"highest_filled": -5.46, "lowest_empty": -3.36}, "HSE06-D3(BJ)": {"highest_filled": -5.64, "lowest_empty": -3.19}}, "dipole_e_Å": -0.37}]}, "structures": {"about": "Positions in Å of the reacting groups and the atoms that hold them, with the vacuum along +z. The minima and saddles are r²SCAN+rVV10's. The slab is periodic in its plane, so two bonded atoms may be printed a cell apart.", "the surface before the step": "Ge28 5.99 1.41 11.23; Ge37 4.00 -1.42 13.24; Ge39 8.00 -1.41 13.24; Ge45 5.99 0.00 13.23; Ge49 5.99 1.42 15.20; Ge55 4.00 2.81 15.21; Ge57 7.99 2.81 15.21; H73 6.00 0.52 16.45", "the surface after the step": "Ge28 6.00 1.44 11.20; Ge37 3.95 -1.46 13.22; Ge39 8.05 -1.46 13.22; Ge45 6.00 -0.16 13.04; Ge49 6.00 2.49 16.46; Ge55 3.88 3.06 15.39; Ge57 8.12 3.06 15.39; H73 6.00 1.13 17.18; F85 6.00 3.64 17.81; F86 6.00 0.86 14.53"}, "run_times": ["search for the step's paths with the learned potential PET-MAD and D3(BJ), 2 runs (86 atoms): 677 to 3,703 s each on 16 vCPUs (AMD EPYC).", "starts for a second search with the learned potential PET-MAD and D3(BJ), 2 runs (86 atoms): 184 to 318 s each on 8 vCPUs (AMD EPYC, Intel Xeon).", "searches for saddles and their ends with a learned potential, and not DFT, 2 runs (86 atoms): 49 to 63 s each on one shared H100.", "search for the lowest product with the learned potential PET-MAD and D3(BJ) (86 atoms): 318 s on 16 vCPUs (AMD EPYC).", "single points of a molecule or a capped cluster in HSE06-D3(BJ), ωB97M-V, r²SCAN+rVV10, in a triple-zeta basis, in PySCF, 2 runs (23 to 25 atoms): 214 to 223 s each on 16 vCPUs (AMD EPYC, Intel Xeon).", "single points of a molecule or a capped cluster in HSE06-D3(BJ), ωB97M-V, r²SCAN+rVV10, in a triple-zeta basis, in PySCF (2 atoms): 13 s on 8 vCPUs (AMD EPYC).", "search for open lines to the bond with the learned potential PET-MAD and D3(BJ) (86 atoms): 387 s on 16 vCPUs (AMD EPYC).", "search for an intact product with the learned potential PET-MAD and D3(BJ) (86 atoms): 192 s on 16 vCPUs (Intel Xeon)."]}